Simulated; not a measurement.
{"formula": "Sc4Au3In", "space_group": "R-3m", "property": "relaxed structure and formation energy", "method": {"name": "r²SCAN", "program": "our DFT code", "known_error": "On alloys and other crystals with few anions or none in our tests, it missed measured formation enthalpies by 0.05 eV per atom and volumes by 1.5% on average. Its competing phases and elements may have used any of our builds. Put on one zero, their energies agreed within 0.13 meV per atom in nine of ten, but about one magnetic run in fifty ended in another state."}, "notes": ["A learned potential took the relaxation's first steps, and DFT finished it. No distortion of lower symmetry was looked for, except any that an order of spins or orbitals brings, so the crystal may be unstable against one.", "The values with spin–orbit coupling rest on a further run, with no atom moved. All the others leave it out. In our tests on six compounds, our DFT code and VASP differed by 0.01 eV per atom on average in the coupling's effect on the formation energy.", "The hull is built from a list of measured and predicted phases of these elements, in the same method. Most of those were relaxed by a learned potential and then loosely by DFT, which in a few left the potential's cell as it was.", "In our tests the cohesive energies of 22 transition metals missed by 0.4 eV per atom on average, and a compound carries its elements' errors in proportion.", "The states at the Fermi level are averaged over about 0.1 eV.", "A label such as Sc1 counts that element's sites, in the structure's order.", "The formation energy is relative to hcp Sc (ferromagnetic in r²SCAN, unlike the real metal; the moments lower that metal by about 40 meV per Sc atom), fcc Au and tetragonal In.", "Our list of phases has no other structure of this formula, so none was compared."], "structure": {"cell": {"a": 4.839, "c": 23.759}, "sites": [["Sc", "6c", 0, 0, 0.1189], ["Sc", "6c", 0, 0, 0.3705], ["Au", "3a", 0, 0, 0], ["Au", "6c", 0, 0, 0.2405], ["In", "3b", 0, 0, 0.5]], "relaxed_in": "r²SCAN", "before_relaxation": {"source": "a calculated one from the Alexandria database", "space_group": "R-3m", "cell": {"a": 4.867, "c": 23.879}, "sites": [["Sc", "6c", 0, 0, 0.1193], ["Sc", "6c", 0, 0, 0.3707], ["Au", "3a", 0, 0, 0], ["Au", "6c", 0, 0, 0.2416], ["In", "3b", 0, 0, 0.5]]}}, "values": {"formation_energy_eV_per_atom": -0.774, "energy_above_hull_meV_per_atom": 16, "cohesive_energy_eV_per_atom": 4.37, "band_gap_eV": 0.0, "states_at_fermi_level_per_eV_per_atom": 0.62, "unenhanced_sommerfeld_coefficient_mJ_per_K2_per_mol_of_atoms": 1.47, "density_g_per_cm3": 9.16, "volume_Å3_per_atom": 20.08, "magnetic_order": "none", "formation_energy_with_spin_orbit_eV_per_atom": -0.8, "band_gap_with_spin_orbit_eV": 0.0, "states_at_fermi_level_with_spin_orbit_per_eV_per_atom": 0.61, "dimensions_of_bonding": 3, "is_polar": false, "nearest_neighbours_Å": {"Sc–Au": 2.83, "Sc–In": 3.02}, "neighbours": {"Sc1": "5 Au (1 at 2.83, 3 at 2.86 and 1 at 2.89 Å), 3 In at 3.02 Å and 6 Sc (3 at 3.40 and 3 at 3.60 Å)", "Sc2": "7 Au (3 at 2.93 and 4 at 3.09 Å), 1 In at 3.08 Å and 6 Sc (3 at 3.31 and 3 at 3.40 Å)", "Au1": "8 Sc (2 at 2.83 and 6 at 2.93 Å) [cube]", "Au2": "8 Sc (3 at 2.86, 1 at 2.89 and 4 at 3.09 Å) and 3 In at 3.30 Å", "In": "8 Sc (6 at 3.02 and 2 at 3.08 Å) and 6 Au at 3.30 Å"}, "shortest_distances_of_other_pairs_Å": {"Au–Au": 3.56}, "lowest_mixture_of_other_formulas": [{"formula": "ScAu", "space_group": "Cmcm", "share_of_atoms": 0.562, "formation_energy_eV_per_atom": -0.86, "structure_is_by_analogy": true}, {"formula": "Sc5Au2In4", "space_group": "Pbam", "share_of_atoms": 0.344, "formation_energy_eV_per_atom": -0.695, "structure_is_by_analogy": true}, {"formula": "Sc2Au", "space_group": "Pnma", "share_of_atoms": 0.094, "formation_energy_eV_per_atom": -0.715, "structure_is_from": "the Materials Project"}], "energy_above_that_mixture_meV_per_atom": 16}, "notes_on_the_results": {"notes": ["The ScAu in the mixture lies 5 meV per atom below a measured form, which is in space group Pm-3m (COD 1510291).", "The relaxed crystal is itself among the listed phases, one from Alexandria.", "No lower state came from starting with parallel or opposed spins."]}, "run_times": {"relaxation_and_ground_state": ["The learned potential PET-MAD, first guess at the structure, which DFT may not use (8 atoms): 12 s on 4 vCPUs (Intel Xeon).", "Our DFT code, r²SCAN single point, 8 runs (8 atoms): from 8 s (242 k-points, light settings) to 19 s (242 k-points, spin-polarised, light settings) on 4 vCPUs (AMD EPYC), summing to 99 s.", "Our DFT code, r²SCAN single point, 4 runs (16 atoms, spin-polarised, light settings): from 9 s (121 k-points) to 22 s (128 k-points) on 16 vCPUs (AMD EPYC), summing to 62 s.", "Our DFT code, r²SCAN relaxation (8 atoms, 256 k-points, 5 steps): 18 s on 4 vCPUs (AMD EPYC).", "Our DFT code, r²SCAN single point with band energies (8 atoms, 256 k-points, bands at 154 k-points): 8 s on 16 vCPUs (AMD EPYC).", "Our DFT code, r²SCAN single point with density of states (8 atoms, 108 k-points, 864-point k-mesh for the density of states): 13 s on 4 vCPUs (AMD EPYC).", "Our DFT code, r²SCAN+SOC single point with density of states (8 atoms, 108 k-points, 864-point k-mesh for the density of states): 14 s on 16 vCPUs (AMD EPYC).", "Together these used 32 vCPU-minutes."]}}